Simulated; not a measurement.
{"formula": "Fe3Co", "space_group": "Cmmm", "property": "optical response and colour of a metal", "method": {"name": "r²SCAN", "program": "dft", "known_error": "In our tests on 21 metals, its reflectance near 633 nm missed the measured one by 4 percentage points in the median, but by 19 to 28 in copper, TiN and AuAl₂, and in an earlier test by 38 in VN."}, "notes": ["The spectrum is that of independent particles, without local fields or spin–orbit coupling. The free electrons' damping isn't calculated, but taken as 0.1 eV. The transitions between bands are smeared by 0.1 eV, and their lifetimes, which would smooth peaks and dips, are left out.", "A reflectance is a flat surface's at normal incidence, and the colour is that of its mirror reflection in daylight. They and ε are means over polarisations. The film is free-standing and has that mean ε, and the sunlight is AM1.5G. The sphere is far smaller than the wavelength, and a value for a range is a mean over photon energy.", "These are the figures of the magnetic order that is given, and can change much with that order. The plasma energy and colour can be far off if the moments are false.", "The lowest plasmon is taken as the first energy at which ε₁ rises through zero with an ε₂ under 2, or under 5 if that zero is sharp. The strongest peak of energy loss can lie far higher.", "The remaining notes are on the crystal's structure and ground state.", "r²SCAN puts the magnetic metals Cr, Fe and Co too low in energy beside many of their compounds, so one that has been made can seem unstable, most of all where that element is among its competing phases.", "r²SCAN can give a metal moments that are too large, or that the real one lacks, and can choose the wrong order."], "caution": "The crystal's structure or ground state is in some doubt; see the notes after the results.", "values": {"unscreened_plasma_energy_of_free_electrons_eV": 6.46, "least_unscreened_plasma_energy_over_polarisations_eV": 6.27, "polarisation_of_plasmon_and_onset": "none, as they are those of the mean ε", "lowest_plasmon_eV": 7.07, "interband_onset_eV": null, "reflectance_percent": {"450 nm": 52, "550 nm": 54, "633 nm": 57, "650 nm": 58}, "permittivity_at_633_nm": {"ε1": -4.2, "ε2": 19}, "interband_ε2": {"0.5 eV": 34, "0.75 eV": 27, "1 eV": 28, "1.25 eV": 25, "1.5 eV": 21, "2 eV": 18, "3 eV": 15, "5 eV": 5.8}, "plasmonic_quality_−ε1/ε2_at_633_nm": 0.22, "colour_CIELAB": {"L*": 79, "a*": 2, "b*": 3, "C*": 3}, "sunlight_absorbed_by_an_opaque_piece_percent": 37, "daylight_through_a_10_nm_film_percent": 25, "width_of_hyperbolic_range_eV": 0.0, "absorption_of_a_small_sphere_in_water_um2_per_um3": {"400 to 700 nm": 15, "700 to 1350 nm": 5.3}, "mean_interband_ε2_from_800_to_2500_nm": 26}, "structure": {"cell": {"a": 2.847, "b": 4.025, "c": 8.027}, "sites": [["Fe", "2a", 0, 0, 0], ["Fe", "4l", 0, 0.5, 0.2531], ["Co", "2d", 0, 0, 0.5]], "relaxed_in": "r²SCAN", "starting_structure": "a calculated one from the Alexandria database"}, "ground_state": {"method": "r²SCAN", "program": "dft", "energy_above_hull_meV_per_atom": 51, "magnetic_order": "ferromagnetic"}, "notes_on_the_results": {"notes": ["The free electrons' plasma energy is 6.46 eV (6.6 along a, 6.5 along b and 6.3 along c). The mean ε₁ first rises through zero at 3.31 eV, but with an ε₂ of 15 that is too damped to count as a plasmon. The lowest zero that is sharp, or has little loss, is the plasmon at 7.07 eV. By axis, the lowest plasmons are: 7.13 eV (a zero at 3.26 eV is too damped) along a, 7.08 eV (a zero at 3.26 eV is too damped) along b and 7.03 eV (a zero at 2.36 eV is too damped) along c.", "Up to 8 eV, the mean ε₂ of the transitions between bands has a local peak of 5.9 at 7.6 eV. It is already over 1 at 0.3 eV, the lowest energy that is looked at, so no onset is given. A clear window, in which it stays under 1 just above the plasmon, is looked for only where the plasmon lies under 5 eV.", "At 633 nm, depending on the polarisation, it reflects 59% along a, 57% along b and 56% along c, a contrast of 4 points by the unrounded values.", "The absorption of a small sphere of it in water has no strong, clear peak between 0.5 and 5 eV, but rises to 83 μm² per μm³ by 5 eV. The sphere's plasmon needs ε₁ near −3.5 and a small ε₂.", "From 2.36 eV to 2.85 eV, ε₁ is negative for one polarisation and positive for another, and that is the widest of several such stretches. But to count as hyperbolic it has to be larger in size than ε₂ in both, and no such range is 0.05 eV wide. Within that stretch it comes nearest at 2.58 eV, where ε is −2.0 + 15i along a, −1.1 + 18i along b and 2.1 + 16i along c.", "The remaining notes are on the crystal's structure and ground state.", "Another structure of this formula, one from the Materials Project in space group P4/mmm, lies 45 meV per atom below the crystal."]}, "run_times": {"this_property": ["r²SCAN single point with independent-particle optics (4 atoms, 4,608 k-points, 2,304-point k-mesh for the optics, 76 bands, k·p interpolation between the k-points, spin-polarised): 96 s on 16 vCPUs (AMD EPYC)."]}}